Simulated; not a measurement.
{"formula": "Ba6PdAu", "space_group": "P-31c", "property": "magnetic moments under pressure", "method": {"name": "r²SCAN, from cells of slightly less and more volume with the shape and atoms relaxed, at 0 K", "program": "dft", "known_error": "In our tests of r²SCAN on three strongly magnetic metals, the net moment's fall with pressure was within 12% of the measured one in two of them, but three times too small in YFe₂, and in 29 crystals whose d ln m/d ln V was 1 or more, another meta-GGA found no magnetic order in half, and typically differed by a factor of two in the rest."}, "notes": ["The values leave out spin–orbit coupling.", "The remaining notes are on the crystal's structure and ground state.", "r²SCAN can give a metal moments that are too large, or that the real one lacks, and can choose the wrong order."], "caution": "Some of these results are doubtful; see the notes after them.", "structure": {"cell": {"a": 7.972, "c": 15.245}, "sites": [["Ba", "12i", 0.0054, 0.3276, 0.1226], ["Pd", "2b", 0, 0, 0], ["Au", "2c", "1/3", "2/3", 0.25]], "relaxed_in": "r²SCAN", "starting_structure": "a calculated one from the Alexandria database"}, "values": {"log_moment_slope_with_log_volume": -0.16, "hydrostatic_bulk_modulus_GPa": 13.1}, "ground_state": {"method": "r²SCAN", "program": "dft", "energy_above_hull_meV_per_atom": 3, "magnetic_order": "ferromagnetic", "kind_of_order_is_decided_in_this_method": false}, "notes_on_the_results": {"notes": ["With 2% less and more volume (steps of 0.02 in ln V), and the shape and atoms relaxed, in the same magnetic order, the pressure changes by +0.27 and −0.25 GPa, which is a bulk modulus of 13.1 GPa. Each 1% of volume changes a by 0.36% and c by 0.28%.", "The integral of the spin density's size, which is 0.27 μB per atom, changes by +0.07% when squeezed and by −0.59% when stretched, so d ln m/d ln V is −0.16. The net moment changes by +0.030 and −0.029 μB per formula unit.", "Its elastic constants didn't settle whether the structure is mechanically stable, and these results are for it with its symmetry kept.", "The remaining notes are on the crystal's structure and ground state.", "The magnetic order is undecided, since no order with opposed spins was tried."]}, "run_times": {"this_property": ["r²SCAN relaxation in a fixed cell, 5 runs (16 atoms, 150 k-points, spin-polarised): from 61 s (2 steps) to 5.0 min (3 steps) on 16 vCPUs, summing to 14 min."]}}